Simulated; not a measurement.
{"material": "amorphous In₆₅Al₃₅ oxide", "family": "amorphous oxide semiconductors", "design": {"base": "In", "second": "Al", "second_percent": 35, "third": null, "third_percent": 0, "fourth": null, "fourth_percent": 0}, "nominal_atomic_percent": {"Al": 14.0, "In": 26.0, "O": 60.0}, "method": "One cell of this glass, which learned potentials quenched from the melt and DFT then relaxed. One cell's values scatter about the glass's. Springs kept the hot anions from pairing. So fast a quench leaves more disorder than a real glass has, and the composition may really crystallise or unmix. VASP then calculated the cells in r²SCAN+rVV10 at one k-point, without spin. A cell counts as relaxed if no force is over 0.15 eV/Å. A learned potential proposes how the ions follow a strain or a field, and directions in which it slides are pinned. That can leave one cell's modulus a fifth too high. The moduli are Voigt's averages, an upper bound. Neighbours are counted within 1.32 times the cation's usual distance to its three nearest anions, and their means are over the cations. The mean bond length averages each kind of bond's median. The formation energy is from the elements' crystals and molecules, whose runs had their own cutoff and k-meshes, with no correction. The electrons' responses are plain r²SCAN's. The spectrum is of independent electrons on a finer mesh, with the empty bands raised by HSE06's shift. Tauc's line is fitted where α is 30,000 to 200,000 per cm, and no gap is given where it ends well below the cells' lowest transitions. The index is at 633 nm, from ε∞ in a finite field, with that spectrum's dispersion.", "check_against_measurements": {"summary": "Against measurements on dense films and bulk glasses of oxides and oxynitrides, this method's mean error, and its root-mean-square error in a change, were: density 1% low and 5% (45 cases); Young's modulus 18% low and 21% (29 cases); index 1% high and 3% (34 cases); dielectric constant κ 3% low and 37% (76 cases); Tauc gap 13% low and 23% (31 cases, and 1 with no value). Over amorphous materials of all sorts, they were 1% high and 2% for 50 bond lengths, and 1% high and 13% for 53 coordination numbers. No formation energy or thermal conductivity was compared.", "properties": {"density": {"bar": "met", "least_change_taken_as_resolved": "12%"}, "Young's modulus": {"bar": "missed, with an error in a change of 21% (23% among films), against a bar of 11% and 64% for predicting no change", "least_change_taken_as_resolved": "26%"}, "refractive index": {"bar": "missed, with an error in a change of 4.1% among films, against a bar of 3.5% and 19% for predicting no change", "least_change_taken_as_resolved": "7%"}, "dielectric constant κ": {"bar": "missed, with an error in a change of 37% (45% among films), against a bar of 15% and 90% for predicting no change", "least_change_taken_as_resolved": "57%"}, "mean bond length": {"bar": "missed, with an error in a change of 2.7% among films, against a bar of 2% and 22% for predicting no change", "least_change_taken_as_resolved": "4%"}, "mean coordination number": {"bar": "missed, with an error in a change of 13% (15% among films), against a bar of 10% and 69% for predicting no change", "least_change_taken_as_resolved": "17%"}}}, "atoms_in_the_cell": {"Al": 14, "In": 26, "O": 60}, "density_g_per_cm3": 5.782, "youngs_modulus_gpa": 113.303, "mean_coordination": 5.25, "mean_bond_length_angstrom": 2.041, "formation_energy_ev_per_atom": -2.28, "static_dielectric_constant": 13.931, "refractive_index": 1.979, "bulk_modulus_gpa": 107.387, "shear_modulus_gpa": 42.783, "electronic_dielectric_constant": 3.745, "hse06_gap_between_levels_at_gamma_ev": 2.323, "failures": [], "structure_from_the_learned_potential": {"cubic_cell_side_angstrom": 10.765, "positions_angstrom": {"Al": [[0.142, 3.861, 3.421], [0.975, 9.746, 9.348], [1.163, 7.309, 10.508], [2.5, 0.488, 7.902], [1.658, 1.064, 3.548], [6.123, 5.792, 2.621], [3.016, 5.495, 9.28], [7.889, 1.906, 0.132], [8.079, 3.972, 2.58], [3.576, 5.598, 6.008], [2.525, 8.737, 4.46], [9.593, 7.073, 8.194], [2.248, 9.621, 1.525], [0.788, 4.497, 7.536]], "In": [[4.759, 0.56, 4.907], [0.151, 1.164, 0.551], [0.855, 6.699, 2.801], [5.12, 0.587, 1.308], [2.833, 2.432, 9.983], [2.947, 2.675, 6.013], [8.058, 0.753, 3.199], [8.174, 9.758, 10.199], [8.167, 6.614, 0.06], [8.286, 4.108, 8.507], [9.314, 6.457, 5.505], [8.141, 8.238, 3.087], [9.357, 2.751, 5.586], [6.363, 6.751, 8.133], [5.676, 3.917, 0.014], [4.658, 9.364, 8.812], [7.759, 9.56, 6.477], [9.878, 1.135, 8.231], [1.716, 7.61, 7.262], [6.111, 4.012, 5.522], [4.452, 7.563, 0.992], [6.253, 1.46, 7.756], [10.683, 9.932, 5.619], [3.482, 3.765, 2.719], [5.324, 7.808, 5.098], [10.713, 4.378, 0.111]], "O": [[9.459, 0.775, 6.186], [8.169, 8.46, 1.079], [6.888, 2.657, 9.442], [2.099, 4.532, 6.319], [2.273, 8.222, 2.69], [3.333, 7.123, 5.143], [8.885, 9.904, 4.141], [10.234, 3.294, 7.503], [9.807, 4.011, 2.045], [4.78, 5.175, 1.634], [1.613, 4.77, 3.005], [10.15, 10.477, 9.919], [3.274, 6.35, 7.769], [9.841, 7.152, 3.628], [7.663, 5.674, 1.777], [5.668, 7.469, 2.758], [1.895, 0.518, 9.837], [5.99, 0.568, 3.139], [4.164, 9.413, 4.435], [3.945, 9.653, 1.032], [4.107, 4.436, 4.641], [1.316, 8.966, 0.235], [5.013, 2.433, 6.255], [6.763, 5.384, 9.673], [0.064, 6.116, 7.148], [8.982, 0.972, 1.339], [2.632, 9.261, 8.343], [0.196, 6.406, 0.849], [7.577, 3.139, 6.777], [8.257, 7.9, 9.146], [5.395, 5.786, 6.435], [4.413, 0.634, 8.659], [2.168, 2.306, 7.982], [4.035, 4.131, 9.539], [4.21, 2.442, 0.967], [10.016, 4.586, 4.774], [8.239, 6.004, 7.299], [1.368, 4.866, 9.195], [1.505, 10.291, 4.302], [0.714, 10.574, 7.654], [1.596, 0.427, 1.903], [5.483, 7.882, 9.958], [8.226, 2.652, 3.843], [7.184, 3.083, 1.282], [6.772, 0.426, 0.102], [5.836, 8.555, 7.187], [0.457, 2.244, 4.008], [6.87, 4.768, 3.802], [9.459, 8.382, 6.754], [7.385, 7.72, 4.968], [6.507, 0.286, 5.966], [7.892, 0.056, 8.334], [2.841, 6.706, 10.581], [9.44, 2.468, 9.994], [3.038, 0.581, 6.203], [1.1, 8.173, 5.428], [1.311, 2.925, 0.608], [0.383, 7.888, 8.99], [9.493, 5.515, 9.579], [3.205, 1.922, 3.803]]}}, "structure_relaxed_by_dft": {"cubic_cell_side_angstrom": 10.747, "positions_angstrom": {"Al": [[0.144, 3.851, 3.408], [0.966, 9.72, 9.329], [1.155, 7.294, 10.5], [2.492, 0.468, 7.892], [1.664, 1.059, 3.54], [6.114, 5.786, 2.631], [3.014, 5.493, 9.259], [7.87, 1.902, 0.134], [8.063, 3.967, 2.576], [3.574, 5.589, 5.992], [2.528, 8.713, 4.436], [9.584, 7.05, 8.186], [2.249, 9.603, 1.518], [0.79, 4.487, 7.518]], "In": [[4.761, 0.558, 4.897], [0.153, 1.16, 0.548], [0.835, 6.697, 2.822], [5.101, 0.594, 1.292], [2.831, 2.43, 9.953], [2.926, 2.65, 5.995], [8.042, 0.755, 3.191], [8.156, 9.737, 10.176], [8.166, 6.611, 0.066], [8.272, 4.099, 8.508], [9.298, 6.447, 5.496], [8.106, 8.239, 3.087], [9.329, 2.752, 5.582], [6.349, 6.737, 8.126], [5.666, 3.92, 0.018], [4.648, 9.351, 8.841], [7.743, 9.537, 6.497], [9.874, 1.136, 8.21], [1.707, 7.608, 7.226], [6.102, 4.004, 5.515], [4.44, 7.537, 1.014], [6.237, 1.46, 7.748], [10.655, 9.905, 5.584], [3.466, 3.762, 2.706], [5.321, 7.806, 5.109], [10.699, 4.368, 0.11]], "O": [[9.451, 0.776, 6.167], [8.167, 8.454, 1.079], [6.868, 2.648, 9.438], [2.108, 4.519, 6.306], [2.288, 8.195, 2.668], [3.325, 7.124, 5.142], [8.91, 9.895, 4.104], [10.216, 3.288, 7.492], [9.786, 3.99, 2.038], [4.762, 5.19, 1.639], [1.605, 4.767, 2.984], [10.128, 10.461, 9.896], [3.265, 6.345, 7.748], [9.779, 7.118, 3.604], [7.634, 5.644, 1.755], [5.688, 7.473, 2.773], [1.877, 0.519, 9.81], [5.973, 0.581, 3.125], [4.166, 9.397, 4.414], [3.941, 9.632, 1.007], [4.116, 4.456, 4.607], [1.302, 8.955, 0.238], [4.99, 2.437, 6.257], [6.765, 5.372, 9.662], [0.069, 6.102, 7.133], [8.972, 0.978, 1.335], [2.629, 9.242, 8.337], [0.185, 6.395, 0.861], [7.559, 3.126, 6.777], [8.244, 7.89, 9.12], [5.389, 5.782, 6.428], [4.397, 0.641, 8.677], [2.143, 2.292, 7.958], [4.037, 4.129, 9.506], [4.195, 2.454, 0.965], [10.014, 4.577, 4.767], [8.223, 5.987, 7.283], [1.373, 4.844, 9.178], [1.516, 10.266, 4.29], [0.714, 10.534, 7.627], [1.601, 0.426, 1.897], [5.481, 7.853, 9.962], [8.198, 2.652, 3.842], [7.156, 3.065, 1.295], [6.764, 0.415, 0.107], [5.813, 8.554, 7.2], [0.465, 2.237, 4.006], [6.887, 4.785, 3.817], [9.461, 8.367, 6.748], [7.381, 7.747, 4.992], [6.509, 0.289, 5.951], [7.879, 0.068, 8.323], [2.832, 6.691, 10.568], [9.419, 2.487, 9.978], [3.048, 0.554, 6.199], [1.078, 8.131, 5.371], [1.322, 2.921, 0.615], [0.384, 7.871, 8.979], [9.491, 5.521, 9.557], [3.205, 1.921, 3.802]]}}, "run_times": ["melt and quench on the learned potential PET-MAD-S 1.6 (with VASP's single points, to correct its pressure), 6 runs (100 atoms): 2,156 to 4,831 s each on 16 vCPUs (AMD EPYC, Intel Xeon).", "r²SCAN+rVV10 relaxation in VASP, 6 runs (100 atoms): 606 to 3,356 s each on 16 vCPUs (AMD EPYC).", "r²SCAN response to a field in VASP, 4 runs (100 atoms): 845 to 2,008 s each on 16 vCPUs (AMD EPYC, Intel Xeon).", "r²SCAN+rVV10 force constants in VASP, 4 runs (100 atoms): 677 to 1,223 s each on 16 vCPUs (AMD EPYC).", "r²SCAN+rVV10 elastic constants in VASP, 6 runs (100 atoms): 1,008 to 1,517 s each on 16 vCPUs (AMD EPYC, Intel Xeon).", "HSE06 levels in VASP, 4 runs (100 atoms): 142 to 297 s each on 16 vCPUs (AMD EPYC, Intel Xeon).", "r²SCAN optical spectrum in VASP, 4 runs (100 atoms): 1,042 to 1,911 s each on 16 vCPUs (AMD EPYC)."]}